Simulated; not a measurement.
{"material": "amorphous Sb₅₃Se₄₇", "nominal_atomic_percent": {"Sb": 53.0, "Se": 47.0}, "how_its_cells_were_made": "A learned potential (a NEP) cooled 6 melts of about 100 atoms (starting temperature 1200 K) at 0.7 K/ps, under 0.3 GPa, and another, PET-MAD, annealed them. VASP, in r²SCAN+rVV10 without spin, then relaxed each glass's atoms and volume at 0 K. The melts were cooled under a load, which was chosen to bring six trial glasses near their measured densities. So fast a quench leaves more disorder than a real glass has, and the composition may really crystallise or unmix.", "cell": "Number 3 of 6. One cell's values scatter about the glass's.", "atoms_in_the_cell": {"Sb": 52, "Se": 46}, "structure": {"method": "A learned potential's quench, last relaxed in r²SCAN+rVV10 by our DFT code.", "cubic_cell_side_angstrom": 14.412, "positions_angstrom": {"Sb": [[3.71, 4.74, 8.77], [11.99, 6.15, 7.15], [9.83, 3.79, 8.9], [1.3, 3.54, 11.76], [6.24, 9.2, 2.59], [10.45, 12.49, 0.36], [4.78, 3.55, 14.25], [12.5, 12.76, 8.36], [5.48, 7.32, 4.76], [6.94, 12.03, 13.0], [3.64, 8.75, 10.21], [4.48, 6.32, 0.78], [6.81, 9.41, 7.14], [0.25, 6.15, 11.05], [2.15, 12.95, 9.75], [13.95, 13.86, 10.69], [0.67, 2.93, 6.96], [7.41, 11.97, 5.87], [3.1, 11.85, 4.99], [8.49, 1.73, 13.22], [1.62, 4.59, 3.38], [1.74, 6.88, 8.65], [14.24, 9.54, 9.54], [9.7, 7.1, 12.71], [10.33, 9.54, 0.93], [12.59, 2.12, 11.3], [12.66, 0.81, 6.85], [11.81, 10.61, 10.75], [7.72, 2.73, 5.26], [7.11, 14.35, 9.21], [0.41, 11.35, 7.36], [4.37, 1.75, 6.81], [14.15, 13.84, 4.78], [1.1, 11.02, 3.02], [1.76, 10.61, 11.39], [11.07, 0.9, 4.39], [4.05, 13.9, 11.71], [8.56, 10.37, 9.28], [7.19, 0.23, 2.05], [14.27, 1.45, 2.67], [13.3, 7.53, 3.26], [6.53, 5.89, 10.77], [13.64, 6.44, 0.59], [8.92, 10.08, 3.45], [5.42, 8.13, 12.43], [7.83, 4.9, 2.49], [4.4, 10.59, 8.11], [0.58, 8.96, 13.81], [3.21, 13.71, 0.92], [2.76, 9.47, 1.31], [11.2, 10.28, 6.15], [11.71, 4.16, 0.6]], "Se": [[8.61, 0.22, 4.86], [3.09, 9.46, 6.06], [5.43, 11.75, 3.84], [13.19, 12.18, 12.51], [10.3, 5.66, 2.27], [7.63, 9.46, 12.72], [1.53, 2.26, 9.48], [6.27, 12.03, 10.38], [7.72, 6.01, 4.86], [11.97, 1.31, 13.56], [10.7, 4.6, 12.65], [8.86, 6.92, 10.24], [5.35, 1.96, 4.42], [12.12, 5.22, 9.53], [12.69, 9.82, 2.01], [11.82, 12.98, 3.66], [3.93, 11.46, 14.2], [0.12, 5.85, 6.67], [3.11, 4.16, 6.28], [5.17, 1.39, 10.33], [4.57, 5.29, 3.17], [9.2, 12.52, 7.96], [1.45, 7.7, 3.37], [2.38, 2.02, 2.89], [1.12, 4.69, 0.78], [10.56, 1.4, 9.79], [10.68, 3.91, 6.43], [6.25, 0.56, 13.93], [13.64, 9.52, 5.85], [13.63, 3.58, 4.12], [5.61, 6.55, 8.4], [10.78, 8.99, 8.39], [3.82, 4.27, 11.91], [7.27, 4.1, 13.65], [2.1, 7.18, 12.69], [8.04, 12.23, 1.46], [0.77, 13.01, 1.33], [10.15, 8.25, 4.86], [2.34, 0.72, 13.29], [7.06, 7.01, 1.07], [2.01, 0.6, 6.47], [9.39, 12.81, 12.4], [9.4, 1.38, 1.26], [7.29, 2.73, 7.78], [11.93, 8.42, 12.29], [5.63, 13.57, 7.18]]}}, "density": {"method": "The volume that VASP's r²SCAN+rVV10 gave after the learned potential's quench.", "known_error": "It was about 4% under the measured density in 32 chalcogenide glasses and films.", "g_per_cm3": 5.53}, "thermal_conductivity": {"method": "Calculated by the harmonic theory of Allen and Feldman, in r²SCAN+rVV10 without spin, by our plane-wave PAW DFT code. That relaxed the cell's atoms again at its volume, to 0.003 eV/Å, and found its force constants by perturbation theory, at 300 eV and Γ. They were interpolated to 4×4×4 wavevectors, with the long-ranged forces of the Born charges. A mode's diffusivity sums its couplings to the others by the heat flux, and we gave that sum's delta function a Gaussian's standard deviation of 0.32 meV, which is four spacings of the lower half of the modes. The modes have Bose–Einstein statistics, and the structure is frozen at every temperature. Anharmonicity, the long free paths of sound waves, any electrons' heat and a film's interfaces are left out.", "known_error": "It usually reads low, and it failed its check on changes. For about 35 chalcogenide glasses and films at room temperature, it gave a median of about 0.75 of the measured value, and 0.6 to 1.15 for eight in ten. Most bulk selenides read about 0.7, as did Ge₂Sb₂Te₅, the best-measured film, while one laboratory's films and two Te-rich glasses mostly read high. It followed the changes among bulk Ge–Ga–Se glasses, but among like tellurides it did worse than assuming none. Other temperatures are unchecked, and many such glasses soften or crystallise below 600 K.", "cautions": ["Some of these results are doubtful; see the notes after them."], "at_300_k_w_per_m_k": 0.185, "along_x_y_and_z_at_300_k_w_per_m_k": [0.2, 0.185, 0.17], "by_temperature_w_per_m_k": {"100 K": 0.169, "150 K": 0.178, "200 K": 0.182, "250 K": 0.184, "300 K": 0.185, "400 K": 0.186, "500 K": 0.187, "600 K": 0.187}, "notes_on_the_results": {"cautions": ["In this cell, some interpolated modes away from Γ are imaginary, and are left out."]}}, "dielectric_response": {"method": "Perturbation theory in r²SCAN+rVV10 by our DFT code, on one shifted k-point, with the ions' part from the harmonic modes at Γ. One soft mode can dominate that part in a cell.", "known_error": "These weren't checked against measurements, and defect levels in a quenched cell's gap can inflate them. In 99 chalcogenide cells the electronic constant was a median 6% above that of a method in VASP, and the static one 9%. In this cell, the program warned that the k-points may be too few for this response.", "electronic_dielectric_constant": 16.8, "static_dielectric_constant": 39.5, "mean_born_charges_e": {"Sb": 2.21, "Se": -2.5}}, "run_times": ["r²SCAN+rVV10 relaxation, perturbation theory with a field and Allen–Feldman sums in our DFT code (98 atoms): 1,093 s on 16 vCPUs (AMD EPYC)."]}